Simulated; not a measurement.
{"material": "amorphous SiO₂/largely crystalline HfO₂ with an oxide layer of 50% Ac and 50% Sn", "family": "dipole layers between amorphous silica and largely crystalline hafnia", "design": {"dopant": "Ac", "codopant": "Sn", "share": 50}, "added_cations_1e14_per_cm2": {"Ac": 3.63, "Sn": 3.63}, "method": "Learned potentials made this structure. NEP89 quenched the two films, and PET-MAD relaxed them, and then, with every mass set to 25 u, melted the middle of the stack at 5000 K, held it at 3200 K for 4.5 ps, cooled it to 1400 K in 9 ps and then to 100 K, and relaxed it. r²SCAN at 500 eV (PAW, Γ point, dipole correction) then relaxed it for up to 12 steps, towards 0.12 eV/Å. Atoms tagged 0 stayed where the potentials put them, and those tagged 2 moved as one body. The undoped stacks' and crystalline oxides' values were calculated beforehand in the DFT code, with the same PAW files. A threshold shift is the vacuum step of a blank, which is the same stack with a layer of HfO₂, less this stack's.", "check_against_measurements": "This method missed its check: for six elements, differences between mean shifts were 0.32 V off, where 0.25 was allowed and predicting no change gives 0.44. That supports a large change's direction, and not its size. The other quantities are unchecked. No measured shift was compared for Ac. No measured shift was compared for Sn.", "limits": "There is no silicon channel, gate metal or fixed charge, and the layer was put at the interface by hand. The potentials have no explicit long-range electrostatics. PET-MAD's energies favour large dipoles more than r²SCAN's do, so it probably exaggerates differences between layers. The slab's free faces can set its gap. The melt's height is fixed by an assumed volume for each oxide, which the added thickness mostly repeats.", "note": "This is one small glass. Its step scatters from glass to glass by 0.6 to 1.2 V, depending on the layer, so only the mean of many is a prediction. A state's shares are as the DFT code divides it among the atoms, and another division would give other shares.", "zero_of_the_shifts": "The blank only adds HfO₂ to HfO₂, which should shift nothing, yet its vacuum step lies 0.26 ± 0.05 V from that of the stack with no layer, for an unknown cause. So the zero of these shifts is unsure by about that much, and those from the blank were mostly more negative than the measured ones.", "threshold_shift_of_all_cells_V": {"mean": -0.503, "standard_error": 0.077, "cells": 111, "mean_from_the_stack_with_no_layer": -0.244}, "r2SCAN": {"vacuum_step_hafnia_less_silica_eV": 0.109, "slab_gap_eV": 1.382, "highest_filled_state_shares": {"O": 0.95, "Si": 0.0, "Hf": 0.04, "Sn": 0.0, "Ac": 0.01}, "lowest_empty_state_shares": {"O": 0.59, "Si": 0.04, "Hf": 0.0, "Sn": 0.35, "Ac": 0.01}, "threshold_shift_V": -1.571, "largest_force_left_eV_per_angstrom": 0.475, "dopants": {"Ac": {"effective_coordination_number": 5.01, "oxygen_bond_angstrom": 2.521, "share_of_its_oxygens_on_Si": 0.12, "share_of_its_oxygens_on_Hf": 0.76}, "Sn": {"effective_coordination_number": 4.5, "oxygen_bond_angstrom": 2.024, "share_of_its_oxygens_on_Si": 0.5, "share_of_its_oxygens_on_Hf": 0.31}}, "Si_O_Si_bridges": 44, "oxygens_on_one_Si": 8, "O_O_bonds": 0}, "structure_from_the_learned_potentials": {"cell_angstrom": [10.5, 10.5, 30.0], "elements": "O Si O O O O O O O O O O O Si Si Si O O Si Si O O O O Si Si O Si Si O Si O Si O O O O Si O Si Si O O O Si O O O O O Si O O O O O O O Si O Si O Si O O Si Si Si Si O O O Hf O O Hf Hf O O O O O O O O O O O O Hf O O O Hf O Hf O O O O O O Hf O Hf O O Hf Hf Hf O O Hf O O O Hf Hf O O O O Hf O Hf Hf O Hf O Hf O Hf O O Hf Hf O O O Hf O O O Hf O O Sn Sn Ac Ac O O O O Sn Sn O O O O O O Ac O Ac O", "tags": "0110011100010000110011011111000110010011100000101001011000011110001100111112112222211121222111121121222111221121222211221121212211222112221112121111111111111111111111", "positions_angstrom": [[9.02, 7.674, 6.274], [8.906, 9.68, 13.781], [2.912, 7.577, 11.581], [6.569, 7.898, 8.884], [5.704, 0.952, 7.926], [3.302, 8.483, 14.206], [3.475, 7.86, 16.859], [2.387, 1.717, 10.015], [7.184, 9.766, 6.336], [5.627, 4.313, 5.708], [6.888, 3.154, 7.592], [1.443, 1.954, 12.455], [9.786, 10.264, 6.234], [10.114, 6.482, 6.612], [3.222, 9.884, 6.554], [6.782, 3.162, 5.964], [9.186, 8.167, 13.265], [2.399, 6.037, 13.983], [4.653, 4.762, 6.974], [9.652, 3.538, 6.248], [5.647, 6.161, 10.6], [0.839, 6.744, 10.52], [3.261, 10.345, 8.106], [5.758, 2.578, 9.968], [5.884, 6.87, 12.041], [2.042, 7.746, 10.123], [1.904, 9.389, 9.973], [8.815, 7.039, 12.19], [9.175, 4.836, 8.87], [6.327, 1.685, 5.474], [5.993, 0.391, 6.402], [7.386, 9.969, 10.531], [3.272, 9.098, 15.769], [0.166, 2.249, 6.107], [3.303, 5.57, 6.549], [9.955, 5.909, 12.326], [5.41, 5.811, 7.939], [2.508, 6.942, 6.966], [8.995, 9.698, 15.421], [5.363, 2.26, 11.506], [7.841, 8.703, 9.614], [2.224, 7.022, 8.558], [3.272, 8.268, 6.474], [9.987, 6.098, 8.204], [8.67, 9.215, 6.764], [1.891, 0.118, 5.933], [8.581, 7.684, 10.684], [4.352, 3.371, 7.81], [6.358, 3.031, 12.436], [10.084, 5.055, 5.802], [0.534, 0.724, 6.636], [9.919, 4.44, 10.207], [1.067, 7.062, 6.254], [4.448, 10.209, 15.99], [5.841, 4.36, 14.647], [8.748, 9.251, 8.386], [8.274, 3.358, 5.392], [9.363, 3.619, 7.832], [5.638, 2.512, 8.399], [5.422, 0.647, 11.798], [6.495, 9.946, 11.905], [5.801, 8.484, 11.9], [0.415, 5.304, 11.137], [4.597, 10.316, 5.834], [0.81, 0.624, 8.266], [6.348, 6.304, 9.139], [2.277, 2.71, 11.351], [3.218, 7.2, 13.19], [2.168, 0.381, 9.156], [7.698, 5.417, 9.134], [7.358, 10.04, 13.298], [1.69, 4.268, 11.276], [0.199, 7.603, 19.262], [8.891, 3.372, 19.053], [1.866, 1.117, 18.692], [1.976, 0.818, 24.175], [1.992, 10.422, 20.403], [7.204, 6.116, 20.646], [3.725, 7.217, 24.606], [3.725, 10.024, 24.547], [7.224, 10.026, 24.555], [7.227, 1.967, 24.605], [3.726, 4.775, 24.552], [9.977, 1.017, 17.506], [7.136, 3.643, 20.949], [3.684, 6.287, 20.605], [8.965, 4.821, 22.599], [0.235, 6.114, 20.682], [8.974, 7.543, 22.791], [8.974, 0.821, 24.177], [5.474, 10.069, 22.594], [4.73, 6.484, 13.099], [8.966, 6.401, 18.918], [5.38, 10.354, 20.433], [1.926, 6.392, 18.78], [1.976, 6.069, 24.179], [5.459, 8.992, 18.932], [5.426, 6.463, 18.868], [8.964, 10.07, 22.593], [0.244, 3.82, 17.409], [7.223, 4.777, 24.56], [5.474, 4.821, 22.598], [5.476, 0.82, 24.179], [5.61, 3.859, 18.738], [5.39, 5.035, 20.47], [3.76, 8.915, 20.886], [3.725, 1.965, 24.605], [0.226, 3.406, 23.079], [0.442, 2.545, 19.07], [2.064, 5.022, 20.488], [1.973, 4.817, 22.597], [0.27, 3.624, 20.883], [3.727, 8.655, 23.076], [1.976, 2.29, 22.788], [5.476, 7.542, 22.794], [1.973, 10.066, 22.592], [3.678, 7.731, 19.116], [8.962, 4.97, 20.442], [0.223, 10.025, 24.545], [0.226, 7.217, 24.605], [2.16, 3.678, 19.022], [0.137, 8.865, 20.949], [0.226, 8.654, 23.075], [7.345, 0.894, 20.428], [7.225, 3.41, 23.082], [8.987, 10.206, 20.54], [7.227, 7.219, 24.608], [3.726, 3.406, 23.079], [0.075, 0.937, 20.448], [7.034, 2.463, 19.155], [0.227, 1.966, 24.604], [8.974, 6.071, 24.182], [5.478, 2.293, 22.793], [8.944, 9.064, 18.881], [7.231, 7.618, 19.212], [5.476, 6.07, 24.183], [8.976, 2.294, 22.791], [0.224, 4.775, 24.55], [7.242, 8.866, 20.93], [9.246, 2.788, 16.434], [3.788, 3.8, 21.028], [1.975, 7.54, 22.79], [3.712, 0.926, 20.56], [7.225, 8.66, 23.079], [5.545, 1.052, 18.677], [9.155, 3.48, 12.675], [3.769, 4.053, 14.302], [10.24, 2.042, 13.467], [6.17, 5.544, 16.661], [1.483, 5.679, 16.459], [0.406, 2.631, 15.198], [7.04, 7.74, 17.142], [7.452, 2.023, 17.236], [7.348, 6.396, 12.622], [7.571, 3.615, 13.885], [0.082, 9.786, 16.738], [0.239, 7.858, 17.152], [3.65, 4.522, 16.393], [3.857, 2.84, 11.724], [8.294, 4.474, 15.684], [1.924, 8.93, 19.07], [8.376, 1.928, 14.694], [3.679, 2.288, 17.807], [9.981, 0.127, 13.091], [6.642, 10.107, 16.779], [1.859, 9.93, 15.915]]}, "structure_after_r2SCAN": {"cell_angstrom": [10.5, 10.5, 30.0], "elements": "O Si O O O O O O O O O O O Si Si Si O O Si Si O O O O Si Si O Si Si O Si O Si O O O O Si O Si Si O O O Si O O O O O Si O O O O O O O Si O Si O Si O O Si Si Si Si O O O Hf O O Hf Hf O O O O O O O O O O O O Hf O O O Hf O Hf O O O O O O Hf O Hf O O Hf Hf Hf O O Hf O O O Hf Hf O O O O Hf O Hf Hf O Hf O Hf O Hf O O Hf Hf O O O Hf O O O Hf O O Sn Sn Ac Ac O O O O Sn Sn O O O O O O Ac O Ac O", "tags": "0110011100010000110011011111000110010011100000101001011000011110001100111112112222211121222111121121222111221121222211221121212211222112221112121111111111111111111111", "positions_angstrom": [[9.02, 7.674, 6.274], [8.892, 9.688, 13.713], [3.046, 7.569, 11.332], [6.569, 7.898, 8.884], [5.704, 0.952, 7.926], [2.948, 8.294, 13.968], [3.075, 7.652, 16.553], [2.521, 1.673, 10.093], [7.184, 9.766, 6.336], [5.627, 4.313, 5.708], [6.888, 3.154, 7.592], [1.612, 1.909, 12.581], [9.786, 10.264, 6.234], [10.114, 6.482, 6.612], [3.222, 9.884, 6.554], [6.782, 3.162, 5.964], [9.176, 8.161, 13.237], [2.412, 5.748, 13.362], [4.653, 4.762, 6.974], [9.652, 3.538, 6.248], [5.632, 6.131, 10.583], [0.88, 6.69, 10.567], [3.261, 10.345, 8.106], [5.456, 2.553, 9.958], [5.91, 6.878, 11.987], [2.006, 7.739, 10.039], [1.84, 9.384, 9.929], [8.831, 7.055, 12.156], [9.175, 4.836, 8.87], [6.327, 1.685, 5.474], [5.993, 0.391, 6.402], [7.321, 9.982, 10.491], [2.922, 8.937, 15.548], [0.166, 2.249, 6.107], [3.303, 5.57, 6.549], [9.953, 5.907, 12.33], [5.41, 5.811, 7.939], [2.508, 6.942, 6.966], [8.904, 9.727, 15.321], [5.408, 2.244, 11.526], [7.832, 8.715, 9.603], [2.224, 7.022, 8.558], [3.272, 8.268, 6.474], [9.987, 6.098, 8.204], [8.67, 9.215, 6.764], [1.891, 0.118, 5.933], [8.592, 7.704, 10.657], [4.352, 3.371, 7.81], [6.666, 2.979, 12.084], [10.084, 5.055, 5.802], [0.534, 0.724, 6.636], [9.919, 4.438, 10.195], [1.067, 7.062, 6.254], [4.128, 10.008, 15.695], [5.818, 4.276, 14.183], [8.748, 9.251, 8.386], [8.274, 3.358, 5.392], [9.363, 3.619, 7.832], [5.638, 2.512, 8.399], [5.358, 0.651, 11.841], [6.458, 9.946, 11.874], [5.764, 8.477, 11.87], [0.414, 5.241, 11.165], [4.597, 10.316, 5.834], [0.81, 0.624, 8.266], [6.348, 6.304, 9.139], [2.309, 2.666, 11.408], [3.158, 7.146, 12.899], [2.168, 0.381, 9.156], [7.698, 5.417, 9.134], [7.326, 10.016, 13.236], [1.698, 4.176, 11.223], [-0.161, 7.391, 18.934], [8.569, 3.103, 18.854], [1.373, 0.818, 18.225], [1.632, 0.663, 23.806], [1.67, 10.213, 20.044], [6.848, 5.96, 20.322], [3.381, 7.062, 24.238], [3.381, 9.869, 24.179], [6.88, 9.87, 24.186], [6.883, 1.812, 24.237], [3.382, 4.619, 24.184], [9.491, 0.965, 17.331], [6.75, 3.493, 20.579], [3.332, 6.129, 20.253], [8.622, 4.666, 22.23], [-0.123, 5.925, 20.323], [8.63, 7.387, 22.422], [8.631, 0.665, 23.809], [5.13, 9.914, 22.225], [4.707, 6.466, 13.011], [8.568, 6.211, 18.567], [5.099, 10.172, 20.036], [1.59, 6.183, 18.442], [1.632, 5.914, 23.811], [5.127, 8.792, 18.567], [5.096, 6.271, 18.508], [8.62, 9.914, 22.224], [-0.279, 3.886, 17.286], [6.879, 4.621, 24.192], [5.13, 4.665, 22.229], [5.133, 0.664, 23.81], [5.178, 3.655, 18.443], [5.02, 4.868, 20.135], [3.391, 8.784, 20.488], [3.381, 1.81, 24.236], [-0.118, 3.25, 22.71], [0.101, 2.368, 18.81], [1.733, 4.805, 20.114], [1.629, 4.661, 22.228], [-0.014, 3.465, 20.545], [3.383, 8.499, 22.708], [1.632, 2.135, 22.419], [5.132, 7.386, 22.425], [1.629, 9.91, 22.223], [3.346, 7.529, 18.753], [8.614, 4.81, 20.116], [-0.121, 9.869, 24.176], [-0.118, 7.062, 24.236], [1.83, 3.449, 18.587], [-0.21, 8.694, 20.575], [-0.118, 8.498, 22.706], [7.023, 0.756, 20.115], [6.882, 3.255, 22.713], [8.674, 10.096, 20.195], [6.883, 7.063, 24.239], [3.382, 3.25, 22.71], [-0.205, 0.777, 20.18], [6.688, 2.34, 18.837], [-0.117, 1.81, 24.235], [8.63, 5.916, 23.814], [5.134, 2.137, 22.424], [8.689, 8.974, 18.476], [6.866, 7.438, 18.903], [5.132, 5.915, 23.814], [8.632, 2.138, 22.422], [-0.12, 4.62, 24.182], [6.924, 8.73, 20.534], [8.96, 2.702, 16.274], [3.42, 3.629, 20.653], [1.631, 7.384, 22.421], [3.406, 0.756, 19.892], [6.881, 8.504, 22.71], [5.433, 0.808, 18.215], [9.479, 3.432, 12.535], [3.91, 4.398, 13.781], [10.322, 1.922, 13.485], [6.195, 5.18, 16.507], [1.046, 5.456, 16.186], [0.347, 2.571, 15.228], [6.76, 7.514, 16.809], [7.004, 2.483, 16.8], [7.361, 6.386, 12.543], [7.768, 3.649, 13.56], [-0.113, 9.679, 16.793], [-0.085, 7.66, 16.837], [3.322, 4.087, 15.618], [3.918, 2.964, 12.039], [8.329, 4.538, 15.255], [1.53, 8.76, 18.667], [8.348, 1.909, 14.426], [3.358, 1.91, 17.492], [9.955, 0.081, 12.924], [6.408, 9.842, 16.42], [1.511, 9.767, 15.637]]}, "run_times": ["melt and quench of 2 cells with the learned potential PET-MAD, 64 runs (166 atoms): 2,729 to 7,114 s each on 4 vCPUs (AMD EPYC, Intel Xeon).", "r²SCAN relaxation, 127 runs (166 atoms): 375 to 3,554 s each on 16 vCPUs (AMD EPYC, Intel Xeon).", "HSE06 single point, 3 runs (166 atoms): 745 to 1,917 s each on 16 vCPUs (AMD EPYC, Intel Xeon)."]}